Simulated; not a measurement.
{"formula": "CrNiPt2", "space_group": "I4/mmm", "property": "optical response and colour of a metal", "method": {"name": "r²SCAN", "program": "dft", "known_error": "In our tests on 21 metals, its reflectance near 633 nm missed the measured one by 4 percentage points in the median, but by 19 to 28 in copper, TiN and AuAl₂, and in an earlier test by 38 in VN."}, "notes": ["The spectrum is that of independent particles, without local fields or spin–orbit coupling. The free electrons' damping isn't calculated, but taken as 0.1 eV. The transitions between bands are smeared by 0.1 eV, and their lifetimes, which would smooth peaks and dips, are left out.", "A reflectance is a flat surface's at normal incidence, and the colour is that of its mirror reflection in daylight. They and ε are means over polarisations. The film is free-standing and has that mean ε, and the sunlight is AM1.5G. The sphere is far smaller than the wavelength, and a value for a range is a mean over photon energy.", "These are the figures of the magnetic order that is given, and can change much with that order. The plasma energy and colour can be far off if the moments are false.", "The lowest plasmon is taken as the first energy at which ε₁ rises through zero with an ε₂ under 2, or under 5 if that zero is sharp.", "The remaining notes are on the crystal's structure and ground state.", "r²SCAN puts the magnetic metals Cr, Fe and Co too low in energy beside many of their compounds, so one that has been made can seem unstable, most of all where that element is among its competing phases.", "r²SCAN can give a metal moments that are too large, or that the real one lacks, and can choose the wrong order."], "values": {"unscreened_plasma_energy_of_free_electrons_eV": 5.19, "polarisation_of_plasmon_and_onset": "across c", "lowest_plasmon_eV": null, "interband_onset_eV": null, "reflectance_percent": {"450 nm": 58, "550 nm": 56, "633 nm": 61, "650 nm": 62}, "permittivity_at_633_nm": {"ε1": -6.1, "ε2": 20}, "interband_ε2": {"0.5 eV": 108, "0.75 eV": 64, "1 eV": 47, "1.25 eV": 32, "1.5 eV": 25, "2 eV": 20, "3 eV": 16, "5 eV": 6.4}, "plasmonic_quality_−ε1/ε2_at_633_nm": 0.3, "colour_CIELAB": {"L*": 81, "a*": 3, "b*": 0, "C*": 3}, "sunlight_absorbed_by_an_opaque_piece_percent": 32, "daylight_through_a_10_nm_film_percent": 21, "width_of_hyperbolic_range_eV": null, "absorption_of_a_small_sphere_in_water_um2_per_um3": {"400 to 700 nm": 13, "700 to 1350 nm": 3.9}, "mean_interband_ε2_from_800_to_2500_nm": 51}, "structure": {"cell": {"a": 3.848, "c": 7.393}, "sites": [["Cr", "2a", 0, 0, 0], ["Ni", "2b", 0, 0, 0.5], ["Pt", "4d", 0, 0.5, 0.25]], "relaxed_in": "r²SCAN", "starting_structure": "a calculated one from the Alexandria database"}, "ground_state": {"method": "r²SCAN", "program": "dft", "energy_above_hull_meV_per_atom": 15, "magnetic_order": "antiferromagnetic"}, "notes_on_the_results": {"notes": ["The free electrons' plasma energy is 5.19 eV (5.5 across c and 4.4 along c). The plasmon is given for light polarised across c, where the crystal conducts best. That polarisation's ε₁ first rises through zero at 9.25 eV, but with an ε₂ of 3.1 that is too damped to count as a plasmon. With such a loss a zero counts only if its width is under a fifth of its energy, and this one's width is more than that energy. That polarisation has no plasmon up to 24 eV.", "For light polarised across c, the ε₂ of the transitions between bands is already over 1 at 0.3 eV, the lowest energy that is looked at, so no onset is given.", "At 633 nm, depending on the polarisation, the reflectance runs from 56 to 64%, a contrast of 8 points.", "The absorption of a small sphere of it in water has no strong, clear peak between 0.5 and 5 eV, but rises to 81 μm² per μm³ by 5 eV. The sphere's plasmon needs ε₁ near −3.5 and a small ε₂.", "Between 0.3 and 8 eV, ε₁ has opposite signs for two polarisations over no range that is 0.05 eV wide, so it isn't hyperbolic.", "The order of its spins splits polarisations that the structure makes alike, so its contrast between polarisations and any hyperbolic range may owe something to that order, and aren't given as values."]}, "run_times": {"this_property": ["r²SCAN single point with independent-particle optics (8 atoms, 1,944 k-points, 972-point k-mesh for the optics, 145 bands, k·p interpolation between the k-points, spin-polarised): 2.1 min on 16 vCPUs (AMD EPYC)."]}}